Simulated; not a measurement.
{"formula": "HfO2", "space_group": "P4_2/nmc", "property": "point defect", "of": {"defect": "interstitial Al"}, "method": {"name": "DD-RSH-CAM supercell at one k-point, with the atoms relaxed from where r²SCAN left them after a search in PBEsol, and corrected for its size", "program": "VASP 6.6.1, with our DFT code for the band gap and the permittivities, and pydefect 0.10.1 for the correction", "known_error": "This sort of defect wasn't checked systematically, but donors' levels deeper than 0.1 eV were 0.4 eV from measured ones on average, and anion vacancies' 0.2 eV; those tests had no relaxation in the hybrid. This method failed a later check on impurities of many sorts, though it would have passed without the cases in Ge. It missed 6 of 24 measured levels, and we allowed at most a fifth. With each missed one put at a band edge, it was off by 19% of the gap on average, and a guess of mid-gap by 28%. That leaves out 82 more, which it hadn't settled or hadn't been run for. Of the 17 in hosts other than Ge it missed 3, and was off by 14%, against that guess's 25%."}, "notes": ["Charges from +3 to +1 were calculated, in a supercell of 60 atoms whose images lie 9.5 Å apart. There, at one mean-value k-point, away from Γ, VASP relaxed eight defect structures with PBEsol, and then, with r²SCAN, the best at each charge that the defect held. A relaxation stops, often at its first step in the second functional, once it is predicted to gain under 4 meV more in the first or 8 meV in the second, and that gain is counted. One that runs out of steps may have up to 50 meV left. The size correction (after Kumagai and Oba) uses a static permittivity of 17 to 174 by axis.", "VASP then relaxed the perfect cell and five of the defect's structures in DD-RSH-CAM, on the same lattice. The perfect cell's atoms moved by up to 0.02 Å, which gained 0.03 eV, and the defect's structures were given the same moves beforehand. The valence-band top is the perfect cell's highest level, moved by r²SCAN's step from its k-point to the true top. The gap of 7.40 eV is DD-RSH-CAM's by our DFT code on r²SCAN's structure, plus the 0.03 eV by which relaxing widened it at the cell's k-point. These values leave out spin–orbit coupling, which hardly changes the ground state's gap. DD-RSH-CAM's share of exact exchange falls from 100% at short range to 21% at long range, which is the inverse of the crystal's electronic permittivity, and is half way between at 0.3 Å. Where a band edge is made of d levels whose shell isn't full, DD-RSH-CAM's gap can be far too wide: by 1 to 3 eV in the monoxides from MnO to NiO (Liu et al., 2020, J. Phys.: Condens. Matter 32, 015502). In our tests it is 0.7 eV too wide in TiO₂, whose shell is empty, and in LiCoO₂, whose cobalt has no moment, it is 6.5 eV where HSE06 gives 4.2.", "Each charge's spin was chosen at a k-point that splits degenerate levels, and in PBEsol unless another came close there, so a higher one may be the true one. Only its likeliest places were calculated, so a lower one may have been missed. Only the nearest neighbours are listed, so longer bonds may be left out.", "The remaining notes are on the crystal's structure and ground state.", "The gap in r²SCAN is typically 20 to 30% too narrow, by our tests."], "caution": "Some of these results are doubtful; see the notes after them.", "structure": {"origin_choice": 2, "cell": {"a": 3.577, "c": 5.203}, "sites": [["Hf", "2a", 0.75, 0.25, 0.75], ["O", "4d", 0.25, 0.25, 0.0539]], "relaxed_in": "r²SCAN", "starting_structure": "a calculated one from the Materials Project"}, "values": {"stable_charges": null, "transition_levels": null}, "ground_state": {"method": "r²SCAN", "program": "our DFT code", "energy_above_hull_meV_per_atom": 48, "magnetic_order": "none"}, "notes_on_the_results": {"notes": ["The defect's levels aren't settled, since at a charge of +1 the whole cell rearranged. Started from the same rearrangement, the perfect supercell gains nothing that matters in PBEsol, so the rearrangement is the defect's own, and reaches too far for this cell. The study goes on without counting those runs of the defect, so none of the numbers below is settled.", "As the Fermi level rises through the gap, the defect's charge goes from +3 to +2, then +1, then 0. (+3/+2) lies 6.05 eV above the valence-band top and 1.35 eV below the conduction-band bottom. (+2/+1) lies 6.26 eV above the valence-band top and 1.14 eV below the conduction-band bottom. (+1/0) isn't settled: at a charge of 0, its electron might trap itself in so polar a crystal, and no distortion that would trap it was calculated. It isn't known whether the defect can turn negative.", "Counting from the valence-band top, the study from r²SCAN's energies, in HSE06's gap of 6.4 eV, has (+3/+2) at 5.27 eV; (+2/+1) unsettled at 5.64 eV; (+1/0) not settled. That puts (+3/+2) 1.10 eV below HSE06's conduction-band bottom. That study's energy at a charge of +2 isn't plain r²SCAN's, whose self-interaction tends to spread a carrier. The trapped electron's energy is taken from its orbital, as calculated in the same structure without that carrier.", "At a charge of +3, it has 6 O at 1.85 to 1.93 Å. At a charge of +2, with one unpaired electron and 71% of the atoms' spin on one Hf, it has 6 O at 1.83 to 2.03 Å. At a charge of +1, it has 5 O at 1.81 to 2.14 Å, and one O atom has moved 0.8 Å away from it.", "The defect's own relaxation in DD-RSH-CAM gained 0.03 eV at +3, 0.05 eV at +2 and 0.05 eV at +1. With self-interaction taken out, the study in r²SCAN traps an electron 1.10 eV from the conduction-band bottom, at a charge of +2. Methods can differ by half an eV or more on such a carrier, even on one structure.", "At a charge of +2 the defect can capture a hole from the valence-band top, which frees 6.05 eV. Its luminescence isn't settled, since its levels aren't, so these numbers are only for information. The atoms then move, by 5.8 amu^½ Å in mass-weighted distance, and give 1.34 eV to phonons, so the emission peaks at 4.70 eV. Of that relaxation, 0.41 eV is the correction for the cell's size, mostly for the ions' polarisation beyond it. The motion and its forces are only those within the cell. By the forces that set off that motion, the phonons' mean energy is 65 meV, and so the Huang–Rhys factor is 21. That makes the band 0.70 eV wide at half its height in the cold, and 0.75 eV at 300 K. The two states' parabolas cross 4.1 eV up, which is the classical barrier to capture without light. Any error in DD-RSH-CAM's gap passes into these energies.", "At a charge of +1 at least one starting structure didn't settle, or rearranged the whole cell, and is left out.", "These further numbers aren't settled. Another state at a charge of +1 isn't counted, since the whole cell rearranged before the hybrid's own relaxation. If it is counted, then by DD-RSH-CAM's own states, at +3, +2 and +1, (+3/+1) lies 1.50 eV below the conduction-band bottom.", "No functional gave this defect settled charges or levels, so there are none to compare.", "The remaining notes are on the crystal's structure and ground state.", "The crystal lies 48 meV per atom above another structure of this formula, a measured one (COD 1528988) in space group P2_1/c."]}, "run_times": {"this_property": ["Our DFT code, r²SCAN DFPT permittivity and Born charges with their ground state (6 atoms, 150 k-points, further k-points of its own for the field's response): 22 s on 4 vCPUs (Intel Xeon).", "Our DFT code, RPA@r²SCAN dielectric matrix at one q-point with its ground state (6 atoms, 8 k-points, 597 empty bands, 150 eV screening cutoff): 4 s on 4 vCPUs (AMD EPYC).", "Our DFT code, DD-RSH-CAM single point (6 atoms, 72 k-points): 6 s on 16 vCPUs (AMD EPYC).", "Our DFT code, DD-RSH-CAM's screened stand-in single point with band energies (6 atoms, 72 k-points, bands at 3 k-points): 11 s on 16 vCPUs (AMD EPYC).", "Our DFT code, r²SCAN single point (6 atoms, 150 k-points): 5 s on 4 vCPUs (AMD EPYC).", "Our DFT code, HSE06 single point with band energies (6 atoms, 72 k-points, bands at 3 k-points): 16 s on 16 vCPUs (AMD EPYC).", "Our DFT code, r²SCAN single point with band energies (6 atoms, 256 k-points, bands at 4 k-points): 7 s on 4 vCPUs (AMD EPYC).", "Our DFT code, r²SCAN DFPT Γ-point phonons, permittivity and Born charges with their ground state (6 atoms, 150 k-points, further k-points of its own for the field's response): 28 s on 4 vCPUs (AMD EPYC).", "pydefect, finite-size charge corrections, 25 runs: 2 to 6 s each on 4 vCPUs (AMD EPYC), summing to 75 s.", "Its runs, timed or not, include those on the perfect crystal, and the semilocal search for the defect's structures."]}}